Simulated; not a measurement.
{"formula": "LiGaSe2", "space_group": "Pna2_1", "property": "dielectric response", "method": {"name": "r²SCAN perturbation theory, at 0 K", "program": "dft", "known_error": "In our tests against measurements, in r²SCAN, electronic permittivities of main-group and closed-shell compounds were typically 4% too high (65 crystals), and static ones under 20 were 4% off (85, mostly measured at room temperature)."}, "notes": ["The indices and the reflectance, at normal incidence, hold well below the gap and above the vibrations, and the polarisability is by Clausius and Mossotti's relation. A single permittivity is a mean over directions, and the single index and the reflectance follow from the mean electronic permittivity. The principal indices are listed lowest first, and the birefringence is their spread.", "Tensors have x along a and y in the plane of a and b, and a Born tensor is that of the atom at its site's listed position, with a row for each direction of the field. An element's sites are numbered in the structure's order.", "The listed frequencies are harmonic, at Γ and transverse, with each degenerate set given once. Stability away from Γ wasn't calculated.", "The static permittivity is for a cell that keeps its shape, so it leaves out any part from a piezoelectric strain.", "The remaining notes are on the crystal's structure and ground state.", "The gap in r²SCAN is typically 20 to 30% too narrow, by our tests."], "caution": "Some of these results are doubtful; see the notes after them.", "values": {"static_permittivity": 7.95, "electronic_permittivity": 5.28, "ionic_permittivity": 2.67, "refractive_index": 2.3, "principal_refractive_indices": [2.259, 2.315, 2.316], "birefringence": 0.057, "reflectance_below_the_gap": 0.155, "electronic_polarisability_Å3_per_formula_unit": 13.2, "static_permittivity_tensor": [[8.16, 0, 0], [0, 7.49, 0], [0, 0, 8.19]], "electronic_permittivity_tensor": [[5.37, 0, 0], [0, 5.11, 0], [0, 0, 5.36]], "born_charges_e": [{"site": "Li", "mean": 1.02, "tensor": [[0.94, 0.18, 0.05], [-0.05, 1.09, 0.12], [-0.09, -0.13, 1.04]]}, {"site": "Ga", "mean": 2.59, "tensor": [[2.62, -0.55, -0.14], [0.31, 2.47, -0.53], [0.21, 0.48, 2.69]]}, {"site": "Se1", "mean": -1.79, "tensor": [[-1.35, -0.05, 0.14], [-0.29, -1.82, 0.4], [0.13, 0.4, -2.19]]}, {"site": "Se2", "mean": -1.83, "tensor": [[-2.21, 0.32, -0.09], [0.4, -1.74, -0.14], [-0.02, -0.12, -1.54]]}], "infrared_active_frequencies_cm-1": [57, 58, 74, 85, 85, 88, 98, 104, 111, 113, 125, 126, 165, 188, 206, 235, 236, 237, 237, 238, 246, 248, 249, 260, 314, 319, 326, 328, 331, 335, 337, 338, 345], "permittivity_that_each_adds": [0.0, 0.0, 0.01, 0.0, 0.0, 0.02, 0.18, 0.0, 0.11, 0.04, 0.0, 0.03, 0.0, 0.0, 0.0, 0.05, 0.43, 0.01, 0.36, 0.15, 0.01, 0.08, 0.24, 0.03, 0.12, 0.15, 0.21, 0.09, 0.15, 0.0, 0.15, 0.0, 0.04], "other_optical_frequencies_cm-1": [54, 74, 88, 101, 128, 173, 242, 245, 253, 314, 329, 353], "highest_polar_longitudinal_frequency_cm-1": 368}, "structure": {"cell": {"a": 6.878, "b": 8.278, "c": 6.591}, "sites": [["Li", "4a", 0.0875, 0.1218, 0], ["Ga", "4a", 0.0729, 0.626, 0.0032], ["Se", "4a", 0.0662, 0.6184, 0.3704], ["Se", "4a", 0.0937, 0.1346, 0.3871]], "relaxed_in": "r²SCAN", "starting_structure": "a measured one from the Crystallography Open Database"}, "ground_state": {"method": "r²SCAN", "program": "dft", "energy_above_hull_meV_per_atom": 0, "magnetic_order": "none"}, "notes_on_the_results": {"notes": ["The k-mesh may be coarse for the vibrations. It wasn't refined further, since a small error in their forces would change the static permittivity by under 4%.", "Of the 2.67 that the ions add to the mean permittivity, 0.43 comes from the vibration at 236 cm⁻¹ (kinetic energy 56% Se and 44% Ga), 0.36 from that at 237 cm⁻¹ (63% Ga and 36% Se) and 0.24 from that at 249 cm⁻¹ (69% Ga and 30% Se). The lowest vibration that adds 0.1 or more is at 98 cm⁻¹ (66% Se and 31% Ga), and adds 0.18. The polar vibrations' mean frequency, weighted by what each adds and taken over inverse squares, is 202 cm⁻¹. That leaves out those under 98 cm⁻¹, which together add only 0.04.", "The lowest optical vibration's kinetic energy is 71% Se and 26% Ga, and the highest one's 94% Li."]}, "run_times": {"this_property": ["r²SCAN DFPT Γ-point phonons, permittivity and Born charges with their ground state (16 atoms, 48 k-points, further k-points of its own for the field's response): 74 s on 16 vCPUs (AMD EPYC)."]}}